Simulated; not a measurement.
{"defect": "a dangling bond on N, backed by three Ga", "passivant": "H", "place": "1.1 Å into the Al₀.₂₅Ga₀.₇₅N from interface 2, the N face, (000-1), of Al₀.₂₅Ga₀.₇₅N under SiO₂", "stack": "SiO₂ on the polar faces of Al₀.₂₅Ga₀.₇₅N", "series": ["one dangling bond's passivants (at H173, a dangling bond on N, backed by three Ga) in a stack of SiO₂ on the polar faces of Al₀.₂₅Ga₀.₇₅N, by the passivant", "H on the dangling bonds in a stack of SiO₂ on the polar faces of Al₀.₂₅Ga₀.₇₅N"], "model": "The clean cell has 266 atoms and is 11.5 × 11.5 Å in the plane. It repeats 12 Å of Al₀.₂₅Ga₀.₇₅N and 13 Å of amorphous SiO₂, with no vacuum. In the plane the Al₀.₂₅Ga₀.₇₅N has r²SCAN's lattice constant of GaN (a = 3.184 Å). About a quarter of each plane's cations are Al, at random, but its band edges are an ordered alloy's. The film is one small, fully bonded network of about 2.3 g/cm³, which stands in for the glass. Interface 1 has nine Ga–O and three Al–O bonds to the film. Interface 2 has seven N–Si and four N–Ga bonds to the film, with four Ga atoms in the film beside it. Both faces' bonding was chosen by counting electrons, to fill every bond and to offset the crystal's polarisation. The cell has one threefold Al atom and three threefold O atoms. The cell began with the bonds of a model of SiO₂ on the polar faces of GaN. That is one of 48 networks that were annealed by switching bonds under a model of springs, with six H atoms on chosen sorts of site. The learned potential PET-MAD relaxed the lowest, and r²SCAN chose among eight for a low energy, a clean gap, a small field in the channel and a usual density. The cell was aged until 47 anneals and pushes with PET-MAD proposed nothing that r²SCAN put 0.01 eV lower. r²SCAN then relaxed its atoms and its period. A real interface has many local structures, and this is only one.", "method": "Plane-wave PAW DFT in our DFT code, with waves that fade out about a cutoff of 510 eV and end at 561, the one k-point (¼, ¼, ¼) and 0.01 eV of Gaussian smearing. The meta-GGA r²SCAN and the screened hybrid HSE06 each relaxed all the atoms, at a fixed lattice. The learned potential PET-MAD, which knows no charge, relaxed 12 starts of the bare defect and 13 with the passivant, and proposed their forms. Rough neutral single points, and then the relaxed states' orbitals, suggested which charges could be stable with the Fermi level between about -0.9 and 5.3 eV on HSE06's scale below. No charge past ±4 was tried, nor past ±2 in a cell that differs from the clean one only by an O atom or an added H. r²SCAN relaxed the likeliest forms, and any that were built by rule, with the charge +1, 0 or −1 when bare and +2 or 0 with the passivant. In each charge that the passivated one held, it also relaxed any new form among the lowest two that another learned potential found from those forms and 32 or more distortions. HSE06 relaxed the lowest of them, and further starts. Each charge's lowest state was then solved again with a free spin and a search for lower electronic states. A charge counts only if it stays at the defect, and its periodic images are removed by this study's own solution of Komsa and Pasquarello's model for layered dielectrics. The single points are only of the charges that HSE06 holds. So small a cell can't show a shallow level. A layer's band edges are calculated apart, in the same functional on a k-mesh, and lined up by the potential at its inner atoms. They are the bulk material's, and lack a thin layer's confinement, though a monolayer's are those of the lone sheet. A crystal's have r²SCAN's shift from spin–orbit coupling, which nothing else has, and a glass's lie in the tails of its bands. No energy has vibrations or temperature.", "known_errors": "Against 10 measured activation energies of H₂'s reaction with dangling bonds and of the H's loss, with zero-point terms, HSE06 was 0.35 eV off on average (16% of their size). That missed our marks, but beat predicting no change between like cases. The others' mean misses were: HISS 0.36 eV (17%), r²SCAN 0.39 eV (18%). At the Si and Ge of a channel, its barriers counted from H₂ in the gas were on average 0.33 eV too low (21%), and its energies to free an H atom 0.48 eV too high (18%). Some of the measured barriers count from H₂ dissolved in the oxide, which could move that first error by 0.1 eV (6%) either way. Those are all in Si, SiGe, SiC or SiO₂, and no other material's, passivant's or step's energy was checked. r²SCAN's anharmonic X–H stretches were on average 2.6% from 12 measured ones, some of them on free surfaces. That failed our check, as it did no better between like cases than predicting no change. Against 10 measured levels of dangling bonds at Si and SiC under SiO₂, HSE06 was 0.58 eV off on average (28% of the gap). That failed our check, as it did no better between like cases than predicting no change. On Si its +1/0 levels were on average 0.31 eV too low (28%), and its 0/−1 levels 0.13 eV too high (12%). On SiC those of a C adatom over a second-layer C, which may not be the measured centre, were 2.01 eV too high (62%). On the hollow site, which was tried afterwards, its +1/0 level was 0.43 eV too low (13%), and its 0/−1 level 0.92 eV too high (28%). Against 46 measured levels of main-group defects in bulk crystals, placed in the middle of such stacks' channels, HSE06 gave a value for 43, and was 0.13 eV off on average (7% of the gap). That missed our marks, but beat predicting no change between like cases. Against 24 measured levels of transition metals placed likewise, HSE06 was 0.18 eV off on average (13% of the gap). That passed our check. Against 9 measured levels in insulators, which are less surely assigned, HSE06 gave a value for 7, and was 0.54 eV off on average (8% of the insulator's calculated gap), mostly too low. That missed our marks, but beat predicting no change between like cases. Against 36 measured valence offsets at insulators, HSE06 was 0.73 eV off on average (36% of their size), mostly too low. That missed our marks, but beat predicting no change between like cases. HSE06's isotropic hyperfine couplings were a median of 22% from 9 measured ones. That missed our marks, but beat predicting no change between like cases. This stack's HSE06 barrier for holes from Al₀.₂₅Ga₀.₇₅N into amorphous SiO₂, at its (0001) face, is 2.27 eV (70%) under one laboratory's measurement. A 4×4 k-mesh moved r²SCAN's formation energies of seven defects by up to 0.03 eV (about 1%) in a stack on Si that is 12 Å wide, and a Si vacancy's by 0.18 eV (about 5%) in one of 11 Å. The search for forms had one round unless the method says two, and it can miss a lower one, above all in a glass. After one round, a harder search put some charge over 0.1 eV lower in r²SCAN in 18 of 70 random defects, by 0.55 eV on average (19% of those formation energies) and up to 1.3. After two, a third round did so in 8 of 50 others, by 0.47 eV on average (23% of those formation energies) and up to 1.0. A state with fewer than two unpaired electrons had our DFT code's light search for lower electronic states, and its standard one lowered none of 180 such states. In 139 defects, VASP's r²SCAN levels on the same structures differed by 0.02 eV on average (0.8% of the first layer's HSE06 gap). In 73 cases drawn at random, a wider search from another seed found a passivated form over 0.1 eV lower in r²SCAN for 21, by up to 3.44 eV (74% of its binding energy). In 69 cases, VASP's r²SCAN binding energy on the same structures differed by 0.03 eV on average (0.5%).", "notes": ["The passivated site is the clean stack's own, which was built round this H.", "In each charge the search preferred forms in which the passivant stays as a cap on that atom. One with other bonds can be lower.", "The lone interstitial: In HSE06's charge +1 it brings the new bonds N14–Ga59, Al30–O166 and N74–H267. In HSE06's charge −1 it brings the new bonds Al53–H267, Al56–H267 and Ga58–H267.", "With the passivant: Other charges were tried only in r²SCAN, which gave none that HSE06 took up. This cell can't show a shallow level."], "conventions": "Edges, levels and orbitals count from each functional's own valence edge of Al₀.₂₅Ga₀.₇₅N, where that layer comes nearest to the bare defect, though a lone interstitial inside that layer counts from the edge at its own place. A built-in field makes that edge vary with depth, which moves any energy that changes the charge. A binding energy is what it takes to remove the passivant, and a reaction energy is negative where passivation gives energy off. An energy at an edge or at mid-gap has the Fermi level there in Al₀.₂₅Ga₀.₇₅N, and each defect in its lowest held charge. Atoms keep their numbers in the clean stack, added ones follow those, and z runs across the layers. Each near atom is at its periodic image nearest the defect, so a bond may cross the cell's edge. An IAO charge is an atom's charge in our DFT code's intrinsic atomic orbitals.", "band_edges_eV": {"HSE06": {"Al₀.₂₅Ga₀.₇₅N": {"valence": 0.0, "conduction": 3.72}, "amorphous SiO₂": {"valence": -0.88, "conduction": 6.59}}, "HISS": {"Al₀.₂₅Ga₀.₇₅N": {"valence": 0.0, "conduction": 4.6}, "amorphous SiO₂": {"valence": -1.09, "conduction": 7.45}}, "TASK": {"Al₀.₂₅Ga₀.₇₅N": {"valence": 0.0, "conduction": 3.68}, "amorphous SiO₂": {"valence": -0.72, "conduction": 7.78}}, "r²SCAN": {"Al₀.₂₅Ga₀.₇₅N": {"valence": 0.0, "conduction": 2.9}, "amorphous SiO₂": {"valence": -0.59, "conduction": 5.77}}, "G₀W₀ from HSE06, in the bulk crystal, on HSE06's scale, with no like correction to the defect's levels": {"known_error": "G₀W₀'s edges aren't shown to be better than the hybrids'. It has no vertex terms or vibrations, its gap of Si is 1.41 eV, or 26% over the 1.12 measured at room temperature, and a start from r²SCAN made seven crystals' gaps 6 to 15% narrower.", "Al₀.₂₅Ga₀.₇₅N": {"valence": -0.83, "conduction": 3.65}}}, "binding_energy_eV": {"against a free H atom": {"with both in charge 0": {"HSE06": 4.96, "HISS": 5.0, "r²SCAN": 4.9}, "at the valence edge": {"HSE06": 4.96, "HISS": 5.0, "r²SCAN": 4.9}, "at mid-gap": {"HSE06": 4.96, "HISS": 5.0, "r²SCAN": 4.88}, "at the conduction edge": {"HSE06": 3.18, "HISS": 2.79, "r²SCAN": 3.43}}, "against interstitial H, as found at one place 4.8 Å into the Al₀.₂₅Ga₀.₇₅N": {"at the valence edge, where HSE06 gives that the charge +1": {"HSE06": 1.62, "r²SCAN": 2.1}, "at mid-gap, where HSE06 gives that the charge +1": {"HSE06": 3.47, "r²SCAN": 3.52}, "at the conduction edge, where HSE06 gives that the charge −1": {"HSE06": 2.01, "r²SCAN": 2.42}}}, "reaction_energy_at_mid-gap_eV": {"exchanging atoms with H₂ molecules": {"HSE06": -2.7, "HISS": -2.73, "r²SCAN": -2.54}}, "effect on the gap of Al₀.₂₅Ga₀.₇₅N": {"bare, it has a deep level in the gap; with the passivant, it is neutral across the gap": ["HSE06", "HISS", "r²SCAN"]}, "lowest_held_charges_as_the_Fermi_level_rises_through_that_gap": {"bare": {"HSE06": ["0", "−1"], "HISS": ["0", "−1"], "TASK": ["0", "−1"], "r²SCAN": ["0", "−1"]}, "passivated": {"HSE06": ["0"], "HISS": ["0"], "r²SCAN": ["0"]}}, "charge_transition_levels_eV": {"bare": {"0/−1": {"HSE06": 1.94, "HISS": 2.39, "TASK": 1.45, "r²SCAN": 1.42}}, "passivated": "No deep level was found."}, "agreement_of_the_functionals": {"spread_of_the_binding_energy_at_mid-gap": "0.12 eV, or 2% of HSE06's binding energy", "all_give_the_reaction_with_the_elements_one_sign": true, "all_give_one_effect_on_the_gap": true}, "bare_at_mid-gap_in_HSE06": [{"charge": "0", "net_spin_moment_mu_B": 1, "atoms": [{"atom": "N7", "bonds_angstrom": {"Ga19": 1.911, "Ga25": 1.915, "Ga20": 1.917}, "bond_angles_degrees": [116.5, 116.8, 117.4], "iao_charge": -0.56, "iao_charge_in_the_clean_stack": -0.82}], "largest_move_of_a_host_atom_angstrom": {"within 5 Å": 0.2, "beyond": 0.02}, "hirshfeld_spins": {"N7": 0.76}, "hyperfine_couplings_MHz": [{"atom": "N7", "isotope": "N-14", "isotropic": 36.9, "principal_values": [-3.0, -3.0, 116.8]}, {"atom": "Ga25", "isotope": "Ga-69", "isotropic": -106.7, "principal_values": [-108.0, -107.7, -104.4]}, {"atom": "Ga20", "isotope": "Ga-69", "isotropic": -101.6, "principal_values": [-103.3, -102.7, -99.0]}, {"atom": "N40", "isotope": "N-14", "isotropic": 5.7, "principal_values": [3.2, 3.2, 10.8]}], "localised_orbitals": [{"eV": 2.51, "spin": "down", "filling": 0.0, "share_on_the_near_atoms": 0.93, "largest_shares": {"N7": 0.69}}], "included_correction_for_periodic_images_eV": 0.0}], "passivated_in_HSE06": [{"charge": "0", "net_spin_moment_mu_B": 0, "atoms": [{"atom": "N7", "bonds_angstrom": {"H173": 1.025, "Ga25": 1.929, "Ga19": 1.931, "Ga20": 1.931}, "bond_angles_degrees": [102.2, 108.6, 108.7, 112.0, 112.1, 112.7], "iao_charge": -0.82, "iao_charge_in_the_clean_stack": -0.82}, {"atom": "H173", "bonds_angstrom": {"N7": 1.025}, "iao_charge": 0.33, "iao_charge_in_the_clean_stack": 0.33}], "distances_across_the_defect_angstrom": {"N7–H173": 1.02}, "largest_move_of_a_host_atom_angstrom": {"within 5 Å": 0.0, "beyond": 0.0}, "included_correction_for_periodic_images_eV": 0.0, "near_atoms_angstrom": {"H173": [-0.02, -0.02, -0.51], "N7": [0.02, 0.02, 0.51], "Ga19": [-0.41, -1.8, 0.99], "Ga25": [1.81, 0.5, 1.05], "Ga20": [-1.3, 1.28, 1.14], "O159": [0.13, -1.83, -1.7], "O171": [-1.65, 0.68, -1.92], "O168": [2.13, 0.65, -1.91], "Ga169": [-1.06, 2.45, -1.56], "H176": [-2.98, 0.84, -0.42], "N12": [-2.14, -2.3, 0.23], "N10": [2.2, 2.27, 0.33], "N8": [-0.97, 3.0, 0.39], "N4": [-3.07, 0.8, 0.59], "Ga157": [-1.61, -2.36, -1.76], "N34": [-0.43, -1.8, 2.94], "N40": [1.77, 0.52, 2.99], "N35": [-1.3, 1.32, 3.05], "Ga52": [0.01, -0.01, 3.6]}}], "hydrogen's_vibrations_in_r²SCAN": {"charge": "0", "stretches_with_only_that_bond's_atoms_moving_per_cm": [{"bond": "N7–H173", "length_angstrom": 1.027, "with_H": {"harmonic": 3336, "anharmonic_fundamental": 3171}, "with_D": {"harmonic": 2437, "anharmonic_fundamental": 2349}}], "harmonic_modes_of_its_H_with_all_other_atoms_held_per_cm": [982, 1054, 3232], "their_zero_point_energy_eV": {"H": 0.327, "D": 0.231}}, "charges_tried_and_not_held_with_the_passivant": {"r²SCAN": {"+2": "a hole lay in the stack's own filled states, wholly or in part"}}, "run_times": ["r²SCAN relaxation in our DFT code, 40 runs (265 to 267 atoms): 43 to 1,162 s each on 16 vCPUs (AMD EPYC, AMD EPYC 9755, Intel Xeon).", "search of the defect's forms with the learned potential PET-MAD, 4 runs (265 to 267 atoms): 159 to 371 s each on 16 vCPUs (AMD EPYC, Intel Xeon).", "r²SCAN single point with a search for lower states in our DFT code, 11 runs (265 to 267 atoms): 122 to 523 s each on 16 vCPUs (AMD EPYC, Intel Xeon).", "r²SCAN rough single points on the proposed forms in our DFT code, 7 runs (265 to 267 atoms): 72 to 257 s each on 16 vCPUs (AMD EPYC, AMD EPYC 9755, AMD EPYC 9R45, Intel Xeon 6975P-C).", "HSE06 relaxation in our DFT code (266 atoms): 25 s on one H100.", "HSE06 single point with a search for lower states in our DFT code, 4 runs (265 to 266 atoms): 35 to 53 s each on one H200.", "HSE06 relaxation in our DFT code, 4 runs (265 to 266 atoms): 16 to 28 s each on one H200.", "HISS single point with a search for lower states in our DFT code, 2 runs (265 atoms): 50 to 57 s each on one H200.", "HISS single point with a search for lower states in our DFT code, 2 runs (266 atoms): 53 to 73 s each on one H100.", "TASK single point with a search for lower states in our DFT code, 3 runs (265 to 266 atoms): 122 to 222 s each on 16 vCPUs (AMD EPYC).", "relaxations with a learned potential, and not DFT, 7 runs (266 to 267 atoms): 6 to 17 s each on one shared H100.", "HSE06 single point with a search for lower states in our DFT code (266 atoms): 37 s on one H100.", "r²SCAN displacements of hydrogen in our DFT code (266 atoms): 329 s on 16 vCPUs (AMD EPYC).", "HSE06 relaxation in our DFT code, 4 runs (267 atoms): 410 to 878 s each on 16 vCPUs (AMD EPYC, Intel Xeon).", "HSE06 relaxation in our DFT code, 2 runs (267 atoms): 475 to 839 s each on 32 vCPUs (Intel Xeon).", "HSE06 single point with a search for lower states in our DFT code, 3 runs (267 atoms): 750 to 1,305 s each on 32 vCPUs (AMD EPYC, Intel Xeon)."]}